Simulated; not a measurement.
{"formula": "BiInS2", "space_group": "P2", "property": "relaxed structure and formation energy", "method": {"name": "r²SCAN+rVV10", "program": "our DFT code"}, "notes": ["The values with spin–orbit coupling rest on a further run, with no atom moved. All the others leave it out. In our tests on six compounds, our DFT code and VASP differed by 0.01 eV per atom on average in the coupling's effect on the formation energy.", "The hull is built from a list of measured and predicted phases of these elements, in the same method. Most of those were relaxed by a learned potential and then loosely by DFT, which in a few left the potential's cell as it was.", "Without spin–orbit coupling, which lowers free atoms of Tl, Pb, Bi and Po, the cohesive energy is too high.", "The states at the Fermi level are averaged over about 0.1 eV.", "A label such as In1 counts that element's sites, in the structure's order.", "The formation energy is relative to rhombohedral Bi, fcc In and orthorhombic S₈."], "values": {"formation_energy_eV_per_atom": -0.533, "energy_above_hull_meV_per_atom": 49, "cohesive_energy_eV_per_atom": 3.37, "band_gap_eV": 0.0, "states_at_fermi_level_per_eV_per_atom": 0.13, "unenhanced_sommerfeld_coefficient_mJ_per_K2_per_mol_of_atoms": 0.3, "density_g_per_cm3": 6.44, "volume_Å3_per_atom": 25.01, "magnetic_order": "none", "formation_energy_with_spin_orbit_eV_per_atom": -0.523, "band_gap_with_spin_orbit_eV": 0.0, "states_at_fermi_level_with_spin_orbit_per_eV_per_atom": 0.23, "dimensions_of_bonding": 3, "is_polar": true, "nearest_neighbours_Å": {"In–S": 2.57, "Bi–S": 2.72}, "neighbours": {"Bi": "2 S at 2.72 and 2.91 Å and 1 Bi at 3.14 Å [1 more S at 3.67 Å]", "In1": "6 S (2 at 2.58 and 4 at 2.62 Å) [InS₆ octahedron]", "In2": "6 S (2 at 2.57, 2 at 2.62 and 2 at 2.66 Å) [InS₆ octahedron, angles 86 to 94°]", "S1": "3 In (1 at 2.58, 1 at 2.62 and 1 at 2.66 Å) and 1 Bi at 2.72 Å", "S2": "3 In (1 at 2.57 and 2 at 2.62 Å) and 1 Bi at 2.91 Å"}, "shortest_distances_of_other_pairs_Å": {"In–In": 3.64}, "lowest_mixture_of_other_formulas": [{"formula": "Bi3In4S10", "space_group": "P1", "share_of_atoms": 0.531, "formation_energy_eV_per_atom": -0.64, "structure_is_from": "the Materials Project"}, {"formula": "In2S3", "space_group": "I4_1/amd", "share_of_atoms": 0.312, "formation_energy_eV_per_atom": -0.772, "structure_is_from": "the Materials Project"}, {"formula": "Bi", "share_of_atoms": 0.156}], "energy_above_that_mixture_meV_per_atom": 49}, "structure": {"cell": {"a": 6.675, "b": 3.641, "c": 8.308, "beta": 97.6}, "sites": [["Bi", "2e", 0.2347, 0, 0.4992], ["In", "1a", 0, 0.3099, 0], ["In", "1c", 0.5, 0.8221, 0], ["S", "2e", 0.1978, 0.819, 0.1793], ["S", "2e", 0.299, 0.3124, 0.8247]], "relaxed_in": "r²SCAN+rVV10", "before_relaxation": {"source": "a calculated one from the Alexandria database", "space_group": "P2", "cell": {"a": 6.784, "b": 3.696, "c": 8.361, "beta": 97.46}, "sites": [["Bi", "2e", 0.2312, 0, 0.4993], ["In", "1a", 0, 0.2908, 0], ["In", "1c", 0.5, 0.8034, 0], ["S", "2e", 0.1962, 0.8021, 0.179], ["S", "2e", 0.3002, 0.2912, 0.8251]]}}, "notes_on_the_results": {"notes": ["DFT reaches this structure both by itself and after a learned potential has taken the relaxation's first steps. No distortion of lower symmetry was looked for, except any that an order of spins or orbitals brings, so the crystal may be unstable against one.", "Through its 6 S, each In shares edges with 6 In. That count leaves out Bi.", "Another structure of this formula, one from Alexandria in space group P2_1/m, lies 19 meV per atom below the crystal. That structure has a formation energy of −0.552 eV per atom and 26.4 Å³ per atom, and is listed with 8 atoms in its primitive cell. On its own mesh of k-points, that structure's gap is zero in r²SCAN+rVV10.", "No moments survive from a start with parallel spins."], "on_the_method": {"known_error": "On compounds with a large volume per atom in our tests, it missed measured formation enthalpies by 0.06 eV per atom and volumes by 1.7% on average. Its competing phases and elements may have used any of our builds. Put on one zero, their energies agreed within 0.13 meV per atom in nine of ten, but about one magnetic run in fifty ended in another state."}}, "run_times": {"relaxation_and_ground_state": ["The learned potential PET-MAD, first guess at the structure, which DFT may not use (8 atoms): 15 s on 4 vCPUs (AMD EPYC).", "Our DFT code, r²SCAN+rVV10 single point, 3 runs (8 atoms): from 10 s (168 k-points, light settings) to 16 s (48 k-points, spin-polarised) on 4 vCPUs (AMD EPYC), summing to 42 s.", "Our DFT code, r²SCAN+rVV10 single point, 2 runs (8 atoms): 9 s (168 k-points, spin-polarised, light settings) and 12 s (440 k-points) on 16 vCPUs (AMD EPYC).", "Our DFT code, r²SCAN+rVV10 relaxation, 2 runs (8 atoms): 12 s (84 k-points, 7 steps) and 24 s (200 k-points, 8 steps) on 16 vCPUs (AMD EPYC).", "Our DFT code, r²SCAN+rVV10 single point with band energies (8 atoms, 240 k-points, bands at 316 k-points): 15 s on 16 vCPUs (AMD EPYC).", "Our DFT code, r²SCAN+rVV10 single point with density of states (8 atoms, 96 k-points, 768-point k-mesh for the density of states): 11 s on 16 vCPUs (AMD EPYC).", "Our DFT code, r²SCAN+rVV10+SOC single point with density of states (8 atoms, 96 k-points, 768-point k-mesh for the density of states): 36 s on 16 vCPUs (AMD EPYC).", "Together these used 36 vCPU-minutes."]}}